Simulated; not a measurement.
{"formula": "Mo", "space_group": "Im-3m", "property": "relaxed structure and ground state", "method": {"name": "BEEF-vdW", "program": "VASP 6.6.1", "in_general": "The crystal is relaxed with density functional theory in VASP, a plane-wave PAW code, using BEEF-vdW, a nonlocal van der Waals functional that was trained on molecules, solids and surfaces, with spin. DFT starts from a learned potential's guess (PET-MAD or PET-OMat) where that lies near the starting structure, and from the starting structure too where the guess goes far. A few collinear magnetic orders are tried wherever a moment survives, and the relaxation keeps the starting symmetry unless such an order lowers it. All this is at 0 K, for perfectly ordered crystals, without zero-point energy, spin–orbit coupling or a Hubbard U. VASP gives the energies, forces and stresses, and our own optimiser moves the atoms and the cell, with the stress corrected for the finite cutoff."}, "values": {"volume_Å3_per_atom": 15.87, "density_g_per_cm3": 10.04, "formation_energy_eV_per_atom": 0.0, "band_gap_eV": 0.0, "magnetic_order": "none"}, "structure": {"cell": {"a": 3.166}, "sites": [["Mo", "2a", 0, 0, 0]], "relaxed_in": "BEEF-vdW", "starting_structure": "a measured one from the Crystallography Open Database", "before_relaxation": {"space_group": "Im-3m", "cell": {"a": 3.146}, "sites": [["Mo", "2a", 0, 0, 0]]}}, "measured": ["Measured at an unlisted temperature: a = 3.146 Å (Bernuy-Lopez et al., Chemistry of Materials, 2007; COD 4001313). The relaxed volume is 1.9% larger."], "notes_on_the_results": {"notes": ["Relaxed Mo: space group Im-3m, 1 atom in the primitive cell, 15.87 Å³ per atom, 10.04 g/cm³", "Neighbours: Mo has 14 Mo (8 at 2.74 and 6 at 3.17 Å).", "Formation energy: 0.000 eV per atom, from bcc Mo (space group Im-3m).", "Magnetism: no moments. No lower state came from starting with parallel or opposed spins.", "Band gap (BEEF-vdW): none, so it is a metal. The density of states at the Fermi level, averaged over about 0.1 eV, is 0.62 per eV per atom."]}, "run_times": {"this_calculation": ["VASP, BEEF-vdW single point, 5 runs (light settings): from 11 s (1 atom, 14×14×14 k-mesh) to 44 s (2 atoms, 1,372 k-points, spin-polarised) on 16 vCPUs, summing to 1.8 min.", "The learned potential PET-OMat, finite-difference Hessian to precondition DFT's relaxation, 2 runs (1 atom): 8 s each on 4 vCPUs (Intel Xeon).", "VASP, BEEF-vdW relaxation, 2 runs (1 atom, 3 steps): 24 s (14×14×14 k-mesh) and 29 s (19×19×19 k-mesh) on 16 vCPUs.", "VASP, BEEF-vdW single point with band energies (1 atom, 14×14×14 k-mesh, bands at 232 k-points): 18 s on 16 vCPUs (Intel Xeon).", "Together these used 49 vCPU-minutes."]}}